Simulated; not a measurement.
{"formula": "Y2NpPuO8", "space_group": "P-1", "property": "magnetic ground state among collinear orders", "method": {"name": "r²SCAN+U (U = 1 eV on Np and 1 eV on Pu)", "program": "dft", "known_error": "Our tests don't give its error for the magnetic order of a compound of Np or Pu, and it can choose the wrong order, or give one to a crystal that really has none."}, "notes": ["The moments are spins alone, and a site's is that within a sphere whose radius is about 0.4 of its atom's shortest bond.", "A label such as O3 counts that element's sites, in the structure's order.", "The values with spin–orbit coupling rest on a further run, with no atom moved and the spins started along c. All the others leave it out. A small change in an actinide's spin doesn't show that the coupling matters little.", "The moments on neptunium and plutonium are the spins alone, without the orbital moment, which opposes the spin and is usually as large or larger. The real moments on neptunium and plutonium, and their order, may be quite different, or they may vanish."], "caution": "Some of these results are doubtful; see the notes after them.", "structure": {"cell": {"a": 3.786, "b": 5.335, "c": 7.566, "alpha": 86.71, "beta": 89.87, "gamma": 87.23}, "sites": [["Y", "2i", 0.4997, 0.5005, 0.2527], ["Np", "1a", 0, 0, 0], ["Pu", "1b", 0, 0, 0.5], ["O", "2i", 0.0214, 0.2356, 0.7624], ["O", "2i", 0.0208, 0.242, 0.2651], ["O", "2i", 0.4703, 0.7619, 0.9871], ["O", "2i", 0.4824, 0.7608, 0.4876]], "relaxed_in": "r²SCAN+U (U = 1 eV on Np and 1 eV on Pu)", "starting_structure": "a calculated one from the Alexandria database"}, "values": {"magnetic_order": "ferromagnetic", "kind_of_order_is_decided_in_this_method": true, "net_moment_μB_per_formula_unit": 5.0, "magnetisation_T": 0.38, "site_moments_μB": {"Np": 1.83, "Pu": 2.92, "O3": -0.06, "O4": -0.06, "O1": -0.06, "O2": -0.08}, "with_spin_orbit": {"sizes_of_spin_moments_μB": {"Np": 1.71, "Pu": 2.75}, "net_spin_moment_μB_per_formula_unit": 4.77}, "without_it_on_the_same_k_points": {"sizes_of_spin_moments_μB": {"Np": 1.83, "Pu": 2.92}, "net_spin_moment_μB_per_formula_unit": 5.0}, "list_of_orders": [{"order": "parallel spins", "energy_meV_per_magnetic_atom": 0}, {"order": "spins opposed in none of the Np–Pu pairs at 3.78 Å, none of the Np–Np pairs at 3.79 Å and all at 5.33 Å", "energy_meV_per_magnetic_atom": 1.1}, {"order": "spins opposed in none of the Np–Pu pairs at 3.78 Å, half of the Np–Np pairs at 3.79 Å and half at 5.33 Å", "energy_meV_per_magnetic_atom": 5.3}, {"order": "spins opposed in all of the Np–Pu pairs at 3.78 Å, none of the Np–Np pairs at 3.79 Å and all at 5.33 Å", "energy_meV_per_magnetic_atom": 16.5}, {"order": "Np opposed to Pu (spins opposed in all of the Np–Pu pairs at 3.78 Å, none of the Np–Np pairs at 3.79 Å and none at 5.33 Å)", "energy_meV_per_magnetic_atom": 17.3}]}, "ground_state": {"method": "r²SCAN+U", "program": "dft", "energy_above_hull_meV_per_atom": 16}, "notes_on_the_results": {"notes": ["By their coarse meshes of k-points, the list's energies can be several meV off.", "The crystal's relaxation began in space group Pmmm with 12 atoms in the primitive cell, and didn't keep that symmetry.", "This is the lowest state found from 14 collinear starts. The list's distances and energies, per Np or Pu atom, are from rougher runs with fewer k-points, on the structure relaxed from parallel spins. With the full k-points, and relaxed only where that promised a gain, the best other state lies 1.2 meV per Np or Pu atom higher. The list leaves out further states, from +9.1 up.", "The electrons with a U may settle in several states, and this is the lowest that a search found in this cell. The orbitals with a U have less symmetry than the starting structure, and the atoms were free to follow. An order of f orbitals can distort a crystal far more here than it really does."]}}